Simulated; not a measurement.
{"formula": "KSr2PuO5", "space_group": "Immm", "property": "effective masses", "method": {"name": "r²SCAN without spin–orbit coupling or phonons, as the bare bands' conductivity masses, averaged over each edge's carriers at 300 K", "program": "The DFT code and BoltzTraP2 26.3.1"}, "notes": ["A carrier's mass is the harmonic mean over directions.", "The distance to the next band is the least at one k-point, among the states within 0.1 eV of the edge.", "The masses are averaged over magnetic domains.", "The moments are held in their order, which a real crystal may have lost at 300 K. Another order, even of nearly the same energy, can halve or double a heavy mass.", "Values are capped at 50 mₑ. A heavier mass is only rough, and the interpolation's noise can make it far too light.", "In reality an actinide's 5f bands are much changed by spin–orbit coupling and by correlation, which are left out, so the figures for any edge that is made of them are only a rough guide.", "The remaining notes are on the crystal's structure and ground state.", "A partly filled 5f shell has several states in r²SCAN, and a calculation can end in one that is up to 0.1 eV per atom above the lowest, with another gap and another ranking of the magnetic orders.", "r²SCAN puts the filled 5f levels of plutonium too high and the empty ones too low, so the real gap may be much wider than r²SCAN's, as it was by 1.5 to 2 eV in our tests of three dioxides.", "With spin–orbit coupling a gap in r²SCAN is usually too narrow, so it needn't be nearer the real one than the gap without.", "r²SCAN can choose the wrong magnetic order, or give one to a crystal that really has none."], "caution": "Some of these results are doubtful; see the notes after them.", "structure": {"cell": {"a": 4.294, "b": 6.264, "c": 11.768}, "sites": [["K", "2a", 0, 0, 0], ["Sr", "4j", 0.5, 0, 0.2781], ["Pu", "2c", 0.5, 0.5, 0], ["O", "2d", 0.5, 0, 0.5], ["O", "8l", 0, 0.2233, 0.3644]], "relaxed_in": "r²SCAN", "starting_structure": "a calculated one from the Alexandria database"}, "values": {"electron_mass_mₑ": 41, "electron_masses_by_direction_mₑ": {"along c": 24, "along a": "over 50", "along b": "over 50"}, "electron_density_of_states_mass_mₑ": 23, "effective_density_of_conduction_states_at_300_K_per_cm3": 2.7e+21, "distance_to_the_next_conduction_band_of_its_spin_eV": 0.12, "hole_mass_mₑ": 3.6, "hole_masses_by_direction_mₑ": {"along a": 1.4, "along c": 10, "along b": 35}, "hole_density_of_states_mass_mₑ": 4.6, "effective_density_of_valence_states_at_300_K_per_cm3": 2.5e+20, "distance_to_the_next_valence_band_of_its_spin_eV": 0.12}, "ground_state": {"method": "r²SCAN", "program": "dft", "energy_above_hull_meV_per_atom": 44, "magnetic_order": "antiferromagnetic", "kind_of_order_is_decided_in_this_method": false}, "notes_on_the_results": {"notes": ["Electrons: 23.9 mₑ along c, 53 along a and 85 along b, with a harmonic mean of 41.4. Their density-of-states mass, with all bands and valleys, is 22.7 mₑ. At the edge's own wavevector, the next band of its spin lies 0.39 eV higher. Among the states within 0.1 eV of the edge, that vertical distance falls to about 0.12 eV.", "The gap of these bands, 1.08 eV, is well under HSE06's, 2.85, so their edges may be other states than the real ones, or have other shapes.", "The magnetic cell is twice as large as the crystal's primitive cell. That folds the bands, so the next band can be the same one, brought from another wavevector.", "The remaining notes are on the crystal's structure and ground state.", "The ground state's moments on plutonium are the spins alone, without the orbital moments that spin–orbit coupling brings. The real moments on plutonium, and their order, may be quite different, or they may vanish.", "The magnetic order is undecided, since the lowest states are too close to rank with confidence.", "In its magnetic order, a distortion strains the crystal by up to 0.4% and shifts atoms by up to 0.06 Å, which is averaged out in the structure that is given."], "on_the_method": {"known_error": "We have no test on magnets or on bands as narrow as its electrons' and holes', whose masses depend strongly on the functional, and whose real carriers often hop as small polarons."}}, "run_times": {"this_property": ["r²SCAN single point with band energies, 6 runs (18 atoms, 135 k-points, spin-polarised): from 20 s (bands at 53 k-points) to 2.3 min (bands at 320 k-points) on 16 vCPUs, summing to 5.8 min.", "BoltzTraP2, band interpolation and Boltzmann transport (18 atoms, 12 bands, 353 irreducible k-points): 6 s on 4 vCPUs (AMD EPYC).", "Together these used 94 vCPU-minutes."]}}